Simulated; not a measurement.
{"formula": "Rb8Tl11", "space_group": "R-3c", "property": "orbital make-up of the electronic states", "method": {"name": "r²SCAN, with Löwdin's projections of the states", "program": "our DFT code", "known_error": "In our tests on 61 crystals, our DFT code and VASP agreed within 0.05 eV on a centre and 1 point on a share nine times in ten, but another choice of orbitals often changes a share by 10 to 60% of itself, and typically moves a centre by 0.1 eV, or by 0.3 for an early metal's d and 0.7 for a metal's p."}, "notes": ["Our DFT code projects the states on free atoms' orbitals, made orthogonal by Löwdin's method, and our own script averages over energy, so counts and shares are approximate.", "A shell's centre is the mean energy of the middle 80% of its filled states, over all its element's atoms, and its marks are the means around their 10% and 90% points. Its count includes its share of the bonds, so a formally empty shell has one too.", "Energies are from the Fermi level, and states are counted down to −17 eV. A shell may have gaps between its marks, so its centre is a mean and needn't be a level. Weight in a distant band can pull a mark far out, and the centre too.", "Densities of states are of both spins, and are converged to about 5%, except beside narrow peaks and in dips. Those at the Fermi level are averaged over about 0.1 eV, so beside a steep edge they take in its tail.", "The empty d shell of Rb isn't projected on, though those of Ca, Sr and Ba are. So the other atoms' figures take in part of that weight, and can read up to about a fifth higher than they would beside one of those three.", "The rest of the states lies in shells that aren't named, such as most elements' outer s, or in no orbital, as between the atoms. Most metals' empty p shells aren't projected on, so their neighbours' counts and shares take in part of that weight.", "These states are calculated without spin–orbit coupling, which would split Rb 4p and Tl 6p."], "caution": "The crystal's structure or ground state is in some doubt; see the notes after the results.", "values": {"filled_shells": {"Rb 4p": {"electrons_per_atom": 6.0, "centre_eV": -13.35, "lower_mark_eV": -13.5, "upper_mark_eV": -13.3}, "Tl 6s": {"electrons_per_atom": 1.5, "centre_eV": -6.23, "lower_mark_eV": -8.8, "upper_mark_eV": -4.0}, "Tl 6p": {"electrons_per_atom": 1.9, "centre_eV": -2.29, "lower_mark_eV": -8.1, "upper_mark_eV": -0.8}}, "states_at_the_fermi_level_per_eV_per_atom": 0.22, "mean_states_per_eV_per_atom_in_ranges_from_the_fermi_level": {"−1.5 to 0 eV": 0.54, "−0.3 to 0 eV": 0.15, "0 to 0.3 eV": 0.43, "0 to 1.5 eV": 0.61}, "shares_at_the_fermi_level_percent": {"Tl 6p": 65, "Tl 6s": 8, "the rest": 27}, "states_at_the_fermi_level_per_eV_per_atom_of_its_element": {"Tl 6s": 0.028, "Tl 6p": 0.25}}, "structure": {"cell": {"a": 10.4, "c": 52.963}, "sites": [["Rb", "12c", 0, 0, 0.0785], ["Rb", "36f", 0.0327, 0.3011, 0.1446], ["Tl", "12c", 0, 0, 0.1997], ["Tl", "18e", 0.788, 0, 0.25], ["Tl", "36f", 0.0067, 0.2893, 0.2194]], "relaxed_in": "r²SCAN", "starting_structure": "a calculated one from the Materials Project"}, "ground_state": {"method": "r²SCAN", "program": "our DFT code", "energy_above_hull_meV_per_atom": 0, "magnetic_order": "ferromagnetic", "kind_of_order_is_decided_in_this_method": false}, "notes_on_the_results": {"notes": ["Within 1.5 eV of the Fermi level the density of states, per eV and atom and averaged over about 0.1 eV, is highest (1.14) at −1.20 eV. It stays above half of that from −1.63 to −0.73 eV, which reaches beyond those 1.5 eV. Within 1.5 eV of the Fermi level it is lowest (0.015) at −0.50 eV.", "The remaining notes are on the crystal's structure and ground state.", "The magnetic order is undecided, since the lowest states are too close to rank with confidence. DFT often gives a metal weak moments that the real one lacks, so this one's may not be real.", "The moments vanish in a run with spin–orbit coupling, so the magnetic order that is given may exist only without it."]}, "run_times": {"this_property": ["Our DFT code, r²SCAN single point with density of states (38 atoms, 4×4×4 k-mesh, 8×8×8 k-mesh for the density of states, spin-polarised): 16 min on 16 vCPUs (Intel Xeon)."]}}